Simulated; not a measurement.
{"formula": "K2Pb(SO4)2", "space_group": "R-3m", "property": "Seebeck coefficient against doping and temperature", "of": {"carriers": "holes"}, "method": {"name": "Boltzmann equation at a constant relaxation time, on r²SCAN's bands with spin–orbit coupling", "program": "The DFT code and BoltzTraP2 26.3.1", "known_error": "In our only tests with gaps over 1 eV in r²SCAN, on three oxides and TiCoSb, whose gaps reach 2.2 eV, it fell short of all 14 measured coefficients, typically by a third."}, "notes": ["BoltzTraP2 interpolated the bands from 96 k-points that symmetry leaves distinct, and misses further points near the edges by about 1 meV.", "Each mass is that of one parabolic band with as many holes and the same conductivity or Seebeck coefficient.", "The values without an axis are for grains of all orientations side by side.", "While one sign of carrier conducts, the coefficient depends on how the relaxation time changes with energy, and not on its length. The second set of values has scattering in proportion to the density of states, which in doped crystals missed measurements by more, nearly always falling short, and sometimes had the wrong sign.", "Doping only moves the Fermi level in the static crystal's bands, which is crude at 10²¹ per cm³. Phonon drag and polarons are left out, and whether the crystal can be so doped or so heated isn't calculated.", "The remaining notes are on the crystal's structure and ground state.", "The gap in r²SCAN is typically 20 to 30% too narrow, by our tests.", "With spin–orbit coupling a gap in r²SCAN is usually too narrow, so it needn't be nearer the real one than the gap without."], "caution": "Some of these results are doubtful; see the notes after them.", "structure": {"cell": {"a": 5.495, "c": 20.831}, "sites": [["K", "6c", 0, 0, 0.2019], ["Pb", "3a", 0, 0, 0], ["S", "6c", 0, 0, 0.4022], ["O", "6c", 0, 0, 0.3315], ["O", "18h", 0.1471, 0.8529, 0.5734]], "relaxed_in": "r²SCAN", "starting_structure": "a measured one from the Crystallography Open Database"}, "values": {"net_doping_per_cm3": [1e+18, 1e+19, 1e+20, 1e+21], "seebeck_coefficient_microvolt_per_K": {"300 K": [730, 532, 333, 137], "600 K": [776, 578, 380, 178], "900 K": [800, 601, 403, 202]}, "seebeck_coefficient_with_scattering_by_density_of_states_microvolt_per_K": {"300 K": [718, 519, 321, 130], "600 K": [776, 578, 380, 182], "900 K": [800, 601, 402, 202]}, "seebeck_coefficient_by_axis_microvolt_per_K": {"a": {"300 K": [728, 529, 331, 135], "600 K": [775, 576, 378, 177], "900 K": [798, 600, 401, 200]}, "c": {"300 K": [754, 556, 358, 160], "600 K": [795, 596, 397, 194], "900 K": [816, 618, 419, 217]}}, "conductivity_over_relaxation_time_1e18_per_ohm_m_s": {"300 K": [0.0088, 0.088, 0.87, 8.2], "600 K": [0.0074, 0.074, 0.73, 6.9], "900 K": [0.0061, 0.061, 0.6, 5.7]}, "conductivity_over_relaxation_time_by_axis_1e18_per_ohm_m_s": {"a": {"300 K": [0.012, 0.12, 1.2, 11], "600 K": [0.01, 0.1, 1.0, 9.3], "900 K": [0.0082, 0.082, 0.81, 7.6]}, "c": {"300 K": [0.0021, 0.021, 0.21, 2.2], "600 K": [0.0021, 0.021, 0.21, 2.1], "900 K": [0.0019, 0.019, 0.19, 1.8]}}, "fermi_level_below_the_valence_band_top_eV": {"300 K": [-0.17, -0.11, -0.05, 0.03], "600 K": [-0.38, -0.26, -0.14, 0.0], "900 K": [-0.6, -0.42, -0.24, -0.05]}, "conductivity_mass_in_electron_masses": {"300 K": [3.2, 3.2, 3.2, 3.4], "600 K": [3.8, 3.8, 3.8, 4.1], "900 K": [4.6, 4.6, 4.7, 5.0]}, "seebeck_mass_in_electron_masses": {"300 K": [6.2, 6.2, 6.2, 5.4], "600 K": [4.5, 4.5, 4.4, 4.0], "900 K": [3.6, 3.6, 3.5, 3.2]}, "highest_power_factor_over_relaxation_time_1e10_W_per_m_K2_s": {"300 K": 16, "600 K": 22, "900 K": 23}, "doping_at_that_power_factor_per_cm3": {"300 K": 6e+20, "600 K": 9e+20, "900 K": 1e+21}, "seebeck_coefficient_at_that_power_factor_microvolt_per_K": {"300 K": 176, "600 K": 189, "900 K": 202}, "gap_of_these_bands_eV": 4.42}, "ground_state": {"method": "r²SCAN", "program": "dft", "energy_above_hull_meV_per_atom": 0, "magnetic_order": "none"}, "notes_on_the_results": {"notes": ["The bands have a gap of 4.42 eV, against a gap of 5.14 eV without spin–orbit coupling.", "Within 0.3 eV of their top, the valence bands have maxima at a point near k = (0.31, 0.38, 0.5) (2 valleys) and at Γ (one valley, 0.30 eV lower). Here k is in the reciprocal axes of the conventional cell. Valleys with a barrier of under 15 meV between them count as one.", "The highest power factor is sought among the dopings of 10¹⁷ to 10²¹ per cm³ that give the coefficient the carriers' own sign, and leave the Fermi level within 0.5 eV of the gap. At 900 K it is still rising at one of those limits.", "The remaining notes are on the crystal's structure and ground state.", "Learned potentials relaxed some other structures of this formula and put them higher, and DFT didn't calculate them, so one may still be lower."]}, "run_times": {"this_property": ["r²SCAN+SOC single point with band energies, 2 runs (13 atoms, 108 k-points): 21 s (bands at 32 k-points) and 48 s (bands at 104 k-points) on 16 vCPUs (Intel Xeon).", "BoltzTraP2, band interpolation and Boltzmann transport (13 atoms, 7 bands, 96 irreducible k-points): 4 s on 4 vCPUs (AMD EPYC).", "BoltzTraP2, band interpolation and search for valleys (13 atoms, 7 bands, 96 irreducible k-points): 2 s on 4 vCPUs (AMD EPYC).", "Together these used 19 vCPU-minutes."]}}